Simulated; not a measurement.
{"formula": "C10H17Cl5ORuS2", "space_group": "P-1", "property": "Bader charges", "method": {"name": "r²SCAN+rVV10, with Bader's analysis of the density", "program": "our DFT code", "known_error": "In our tests on over 100 crystals, our DFT code's and VASP's mean charges of an element differed by 0.01 e in the median, and by about 0.3 e at most, in perchlorates, where our DFT code's match a calculation with all the electrons."}, "notes": ["Sites are numbered by element in the order of the structure's list, and are given only where an element's atoms differ by 0.05 e or more.", "A Bader charge is not an oxidation state: in a salt it's usually smaller, and in an alloy it also counts how the atoms share the space.", "Our own script averages the atoms' charges, and gives any maximum of the density on a bond between two like atoms of a non-metal or metalloid to those atoms.", "The remaining notes are on the crystal's structure and ground state.", "In a crystal of molecules, the gap in r²SCAN+rVV10 was typically 35 to 45% narrower than by G₀W₀ in our tests."], "structure": {"cell": {"a": 8.663, "b": 9.349, "c": 11.181, "alpha": 74.92, "beta": 84.83, "gamma": 72.86}, "sites": [["Ru", "2i", 0.0737, 0.0667, 0.1139], ["H", "2i", 0.0136, 0.2711, 0.7469], ["H", "2i", 0.0197, 0.3693, 0.8637], ["H", "2i", 0.0503, 0.1349, 0.3771], ["H", "2i", 0.1454, 0.9748, 0.4979], ["H", "2i", 0.1997, 0.451, 0.2646], ["H", "2i", 0.2062, 0.6791, 0.6944], ["H", "2i", 0.2432, 0.2426, 0.4294], ["H", "2i", 0.261, 0.5033, 0.0402], ["H", "2i", 0.2792, 0.6001, 0.2791], ["H", "2i", 0.3209, 0.7444, 0.9288], ["H", "2i", 0.3354, 0.2158, 0.2199], ["H", "2i", 0.372, 0.0591, 0.4963], ["H", "2i", 0.3873, 0.7671, 0.0674], ["H", "2i", 0.4406, 0.4891, 0.1138], ["H", "2i", 0.4745, 0.9576, 0.1826], ["H", "2i", 0.5052, 0.878, 0.3432], ["H", "2i", 0.484, 0.8532, 0.6939], ["C", "2i", 0.0546, 0.6783, 0.1802], ["C", "2i", 0.1642, 0.0512, 0.4096], ["C", "2i", 0.2177, 0.5626, 0.2168], ["C", "2i", 0.2461, 0.1079, 0.0203], ["C", "2i", 0.2717, 0.5983, 0.64], ["C", "2i", 0.2973, 0.1265, 0.4158], ["C", "2i", 0.3053, 0.722, 0.0291], ["C", "2i", 0.3145, 0.5557, 0.0965], ["C", "2i", 0.4001, 0.1268, 0.2974], ["C", "2i", 0.4266, 0.9687, 0.274], ["O", "2i", 0.355, 0.1417, 0.9655], ["S", "2i", 0.0997, 0.8359, 0.0593], ["S", "2i", 0.2281, 0.9346, 0.2951], ["Cl", "2i", 0.0108, 0.3219, 0.147], ["Cl", "2i", 0.1336, 0.5892, 0.5361], ["Cl", "2i", 0.1574, 0.9751, 0.7512], ["Cl", "2i", 0.345, 0.4159, 0.7442], ["Cl", "2i", 0.4326, 0.6647, 0.5593]], "relaxed_in": "r²SCAN+rVV10", "starting_structure": "a measured one from the Crystallography Open Database"}, "values": {"mean_charges_e": {"Ru": 0.91, "H": 0.07, "C": 0.1, "O": -1.22, "S": 0.02, "Cl": -0.37}, "charges_of_unlike_sites_e": {"H1": 0.1, "H2": 0.1, "H3": 0.08, "H4": 0.07, "H5": 0.05, "H6": 0.21, "H7": 0.03, "H8": 0.05, "H9": 0.03, "H10": 0.1, "H11": 0.03, "H12": 0.01, "H13": 0.07, "H14": 0.03, "H15": 0.08, "H16": 0.05, "H17": 0.05, "C1": -0.13, "C2": -0.11, "C3": 0.02, "C4": 0.98, "C5": 0.35, "C6": 0.03, "C7": -0.12, "C8": 0.02, "C9": 0.02, "C10": -0.11, "Cl1": -0.6, "Cl2": -0.2, "Cl3": -0.66, "Cl4": -0.18, "Cl5": -0.19}, "mean_basin_volumes_Å3": {"Ru": 13.5, "H": 6.2, "C": 8.8, "O": 19.2, "S": 17.6, "Cl": 30.1}}, "ground_state": {"method": "r²SCAN+rVV10", "program": "our DFT code", "energy_above_hull_meV_per_atom": 115, "magnetic_order": "none"}, "run_times": {"this_property": ["Our DFT code, r²SCAN+rVV10 single point with Bader charges (72 atoms, 60 k-points): 56 s on 16 vCPUs (Intel Xeon)."]}}